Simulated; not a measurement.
{"formula": "SrGa2P2", "space_group": "P2_1/c", "property": "electric field gradients and quadrupole couplings", "method": {"name": "r²SCAN", "program": "dft", "known_error": "In our tests on 74 crystals, 83 quadrupole couplings of various elements lay typically 10% from the measured ones, and within 25% four times in five, though small ones can be far off."}, "notes": ["The gradients are for atoms at rest. Vzz is the tensor's principal value of largest size. A coupling is the size of eQVzz/h, for the isotope's tabulated quadrupole moment Q (Stone, IAEA, INDC(NDS)-0833, 2021). A site's number counts its element's sites in the structure's order.", "The remaining notes are on the crystal's structure and ground state.", "The gap in r²SCAN is typically 20 to 30% too narrow, by our tests."], "caution": "Some of these results are doubtful; see the notes after them.", "values": {"sites": {"Sr": {"Vzz_1e21_V_per_m2": 1.96, "asymmetry": 0.44, "isotope": "87Sr", "quadrupole_coupling_size_MHz": 14.4, "highest_NQR_line_MHz": 2.37}, "Ga1": {"Vzz_1e21_V_per_m2": -5.13, "asymmetry": 0.15, "Vzz_axis": "towards a neighbouring Ga", "isotope": "69Ga", "quadrupole_coupling_size_MHz": 21.2, "highest_NQR_line_MHz": 10.6}, "Ga2": {"Vzz_1e21_V_per_m2": -5.75, "asymmetry": 0.23, "Vzz_axis": "at 48° to its shortest bond (to P)", "isotope": "69Ga", "quadrupole_coupling_size_MHz": 23.8, "highest_NQR_line_MHz": 12.0}, "P1": {"Vzz_1e21_V_per_m2": 2.71, "asymmetry": 0.73}, "P2": {"Vzz_1e21_V_per_m2": 2.03, "asymmetry": 0.88}}}, "structure": {"cell": {"a": 7.178, "b": 9.555, "c": 7.274, "beta": 115.42}, "sites": [["Sr", "4e", 0.0742, 0.1086, 0.2752], ["Ga", "4e", 0.4341, 0.0129, 0.7612], ["Ga", "4e", 0.4412, 0.7123, 0.8675], ["P", "4e", 0.2302, 0.6759, 0.0443], ["P", "4e", 0.2834, 0.111, 0.9716]], "relaxed_in": "r²SCAN", "starting_structure": "a guess, made by putting other elements into another crystal's structure, and relaxing or resizing it with learned potentials"}, "ground_state": {"method": "r²SCAN", "program": "dft", "energy_above_hull_meV_per_atom": 35, "magnetic_order": "none"}, "notes_on_the_results": {"notes": ["By Löwdin's projections, Ga1's p orbital along the axis of Vzz holds 0.73 electrons, and the two across it 0.59 each on average; Ga2's p orbital along the axis of Vzz holds 0.73 electrons, and the two across it 0.59 each on average. These counts move charge from anions to cations, so they compare only between sites with like neighbours, and to about 0.03 electron. In our tests an imbalance of under 0.2 electron followed the gradient poorly.", "Where the asymmetry is near 1, Vzz's sign and axis say little.", "The remaining notes are on the crystal's structure and ground state.", "The crystal lies 35 meV per atom above another structure of this formula, one built by analogy with a form of SrGa₂As₂, in space group P2/m."]}, "run_times": {"this_property": ["r²SCAN single point with electric field gradients (20 atoms, 90 k-points): 20 s on 16 vCPUs (Intel Xeon).", "r²SCAN single point (20 atoms, 90 k-points): 13 s on 16 vCPUs (Intel Xeon).", "Together these used 8.8 vCPU-minutes."]}}